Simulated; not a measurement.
{"step": "Rh(MeCp)* + O* → Rh* + cyclo[C(CH3)(O)CHCHCHCH]*", "abbreviations": {"MeCp": "methylcyclopentadienyl, C6H7"}, "face": "Rh(211)", "about": "Part of a network of reactions for the thermal atomic layer deposition of Rh on itself. The slab was cut from the crystal at rev-vdW-DF2's lattice (a = 3.811 Å), and is 8.4 Å thick, with its lowest 50% of atoms held. It has (111) terraces three atoms wide, between (100) steps. In rev-vdW-DF2's tests of this slab with Cl, CO and an adatom, a finer k-mesh than the energies' moved an energy of adsorption by up to 0.02 eV (1.3%), a wider cell (where the site was the same) by 0.006 eV (0.4%), and more held layers by 0.03 eV (1.7%), where the percentages are of those energies' mean size. The clean slab has no moment in rev-vdW-DF2, but r²SCAN+rVV10 has a magnetic state that is 2 meV an atom lower, which isn't used.", "method": "Plane-wave PAW DFT in our DFT code. rev-vdW-DF2 made the structures and vibrations, from starts that learned potentials proposed, and r²SCAN+rVV10, optB88-vdW and RPBE are single points on those structures. optB88-vdW is close kin to rev-vdW-DF2, so their agreement shows little, and RPBE has no dispersion, so it binds large fragments too weakly. A star marks what is adsorbed. Each fragment is alone in its cell on a clean face, where a film that grows is crowded and rough. Energies are electronic, with no zero-point energy unless they say so. The slab is Rh72, with its lowest 36 atoms held, in a cell of 1.07 nm² by 27.5 Å, with a dipole correction. Its k-mesh is 2×2 shifted for structures and 3×3 for energies, which are extrapolated from a Gaussian smearing of 0.2 eV. Each energy had a search for lower electronic states. rev-vdW-DF2's also tested for a magnet, and the other methods have spin only where it found one. Wavenumbers are with the slab held still, so by the reduced mass the stretch of a bond to one of its atoms is too low, by up to about half where that atom is much the lighter. Reactants and products are each at their lowest found, and apart, from runs that aren't among those timed here. Atoms count as bonded within 1.22 times the sum of their covalent radii plus 0.1 Å, and hollows of different stacking aren't told apart.", "search": "The learned potential PET-MAD began 64 scans, and refined the lowest. Another learned potential climbed from 32 copies of the lowest tops. DFT tried 3 of the lowest paths, and a lower one may exist. Moves between sites and conformers are taken to be faster than the step. One calculator jumped between all these structures, which is the likely cause of any warning on its trajectory's energy.", "known_errors": ["Against 15 barriers of small molecules on Ru, Rh, Ir and NiAl, derived from measurements (three are those of functionals that match molecular beams, one of them RPBE), the mean absolute error was 0.41 eV (46% of the mean size) in rev-vdW-DF2, 0.50 (55%) in r²SCAN+rVV10, 0.35 (39%) in optB88-vdW and 0.16 (18%) in RPBE. On average rev-vdW-DF2 put the 7 from the gas 0.56 eV (77%) too low, the 5 splittings on the surface 0.29 eV (31%) too low and the 3 recombinations 0.28 eV (22%) too high. In rev-vdW-DF2, 29 differences between them of over 0.2 eV (0.87 on average) were 58% off, and 86% had the right sign. So rev-vdW-DF2 missed our pass mark (0.2 eV and 25%, with differences under 50% off and 85% right in sign). RPBE met it. Trends between faces are barely tested. No measured case had a halogen, a precursor or a large ligand, or was on Mo or a silicide.", "In all 26 whole reactions that were checked against tabulated enthalpies (of metal halides, carbonyls and RuO₄), all four methods put the way from the gaseous precursor to the film too far uphill, by a mean 1.6 to 1.9 eV a molecule (47% to 57% of the mean size). Their spread doesn't show this error, and how it's shared among the steps is unknown.", "A random 162 steps were searched again on PET-MAD alone, about three times as hard and from another seed. In rev-vdW-DF2 its top was over 0.1 eV lower (about 14% of a typical barrier) in 24, and that much higher in 11. Only 10 of the lower ones were converged saddles that lead to the products, and those were at most 0.5 eV lower.", "As a test of the program alone, VASP made r²SCAN+rVV10 single points on the same structures for 1099 steps of smaller fragments without spin. Its barriers differed from our DFT code's by a mean 0.004 eV (0.6% of their mean size), and by at most 0.03."], "outcome": "The top is a saddle that was converged on DFT's forces, with a negative curvature along its mode. DFT relaxations from its two sides gave the structures before and after it. Those could stop at 0.05 eV/Å, so either may be a shelf and no true minimum. It's the highest point of a path of several stages, not all of which DFT followed.", "top_above_the_reactants_eV": {"rev-vdW-DF2": 2.15, "r²SCAN+rVV10": 2.24, "optB88-vdW": 2.11, "RPBE": 2.25, "range": "0.14 eV, 6% of their mean size (0.13 eV without RPBE)"}, "reaction_energy_eV": {"rev-vdW-DF2": 1.0, "r²SCAN+rVV10": 1.04, "optB88-vdW": 1.01, "RPBE": 1.22, "range": "0.22 eV, 21% of their mean size (0.04 eV without RPBE)", "signs": "agree"}, "rates": {"about": "By transition-state theory, at kT/h over the highest in free energy of the top and the two sides, with no tunnelling, diffusion or count of equivalent paths. Where two fragments meet, a constant is per site, and is to be multiplied by both coverages. The adsorbate's atoms vibrate harmonically on a rigid slab, with imaginary modes and those under 50 cm⁻¹ raised to that, which understates the entropy of what is loosely bound.", "°C": [200, 300, 400], "forward": {"rev-vdW-DF2_zero_point_change_to_the_top_eV": -0.02, "rev-vdW-DF2_prefactor_over_the_top_at_300_°C_per_s": "6.0e+12", "log10_rate_constant_per_s": {"rev-vdW-DF2": [-9.9, -5.9, -3.1], "r²SCAN+rVV10": [-10.9, -6.7, -3.8], "optB88-vdW": [-9.5, -5.6, -2.8], "RPBE": [-11.0, -6.8, -3.9], "range": [1.5, 1.2, 1.1], "range_without_RPBE": [1.4, 1.1, 1.0]}}, "backward": {"rev-vdW-DF2_zero_point_change_to_the_top_eV": -0.06, "rev-vdW-DF2_prefactor_over_the_top_at_300_°C_per_s": "4.8e+13", "log10_rate_constant_per_s": {"rev-vdW-DF2": [2.1, 4.2, 5.7], "r²SCAN+rVV10": [1.5, 3.7, 5.2], "optB88-vdW": [2.5, 4.5, 6.0], "RPBE": [3.3, 5.2, 6.5], "range": [1.8, 1.5, 1.3], "range_without_RPBE": [1.0, 0.8, 0.8]}}}, "in_rev-vdW-DF2": {"apart": {"Rh(MeCp)*": "Rh to 5 Rh; C to 1 Rh (×4)", "O*": "O to 2 Rh", "Rh*": "Rh to 5 Rh", "cyclo[C(CH3)(O)CHCHCHCH]*": "O to 2 Rh; C to 1 Rh (×4)"}, "along_the_path": {"before": {"eV_against_the_top_on_the_structures_mesh": -0.96, "parting_Rh1–C13_Å": 2.19, "forming_C6–O15_Å": 2.76, "bonded": "Rh to 5 Rh; C to 1 Rh (×3); O to 2 Rh"}, "top": {"eV_against_the_top_on_the_structures_mesh": 0.0, "parting_Rh1–C13_Å": 2.15, "forming_C6–O15_Å": 2.04, "bonded": "Rh to 5 Rh; C to 1 Rh (×3); O to 1 Rh"}, "after": {"eV_against_the_top_on_the_structures_mesh": -0.81, "parting_Rh1–C13_Å": 2.11, "forming_C6–O15_Å": 1.47, "bonded": "Rh to 5 Rh; C to 1 Rh (×3); O to 1 Rh"}}, "at_the_top": {"bonds_to_the_slab_Å": {"Rh1–Rh(s)": [2.53, 2.57, 2.67, 2.7, 2.97], "C7–Rh(s)": [2.18], "C9–Rh(s)": [2.2], "C11–Rh(s)": [2.21], "O15–Rh(s)": [2.04]}, "own_bonds_Å": {"C2–C6": 1.49, "C6–C7": 1.46, "C7–C9": 1.48, "C9–C11": 1.43, "Rh1–C13": 2.15, "C6–C13": 1.46, "C11–C13": 1.47, "Rh1–O15": 1.97}, "bader_charge_e": -0.34, "bader_charges_e": {"Rh1": 0.34, "C2": 0.05, "C6": 0.08, "C7": -0.1, "C9": -0.09, "C11": -0.09, "C13": -0.11, "O15": -0.74}, "work_function_eV": {"clean": 5.15, "with_it": 4.13}, "d_band_centre_of_the_bonded_atoms_when_clean_eV": -1.76, "largest_move_of_a_slab_atom_Å": 0.16, "wavenumbers_cm-1": "439i 60 72 99 110 139 170 208 212 278 312 349 365 374 454 567 581 625 732 751 752 792 851 873 926 962 976 978 1032 1146 1193 1251 1298 1321 1353 1380 1417 1425 2922 2996 3033 3048 3053 3086 3099", "structure_Å": "Rh1 0.00 0.00 0.78; C2 -2.42 0.50 3.62; H3 -2.51 0.08 4.64; H4 -1.77 1.39 3.68; H5 -3.42 0.80 3.28; C6 -1.84 -0.53 2.72; C7 -2.60 -1.65 2.17; H8 -3.64 -1.81 2.46; C9 -1.67 -2.79 2.03; H10 -2.00 -3.82 2.11; C11 -0.34 -2.32 2.34; H12 0.49 -2.95 2.64; C13 -0.42 -0.89 2.69; H14 0.30 -0.42 3.36; O15 -1.83 0.67 1.08; Rh(s) 0.84 -0.83 -1.46; Rh(s) -1.29 0.92 -1.38; Rh(s) 1.18 1.77 -0.67; Rh(s) -2.76 -0.88 0.14; Rh(s) -0.56 -2.57 0.15"}}, "notes_on_the_results": {"doubts": ["Rh(MeCp)* has a ring that lies on the slab, and holds its Rh by only one carbon, so it's well on the way to splitting."]}, "run_times": ["a search for a fragment's poses with the learned potential PET-MAD (86 atoms): 648 s on 16 vCPUs (AMD EPYC).", "a search for a step's saddles with the learned potential PET-MAD (87 atoms): 4,681 s on 16 vCPUs (AMD EPYC).", "rev-vdW-DF2 search for a saddle and its ends in our DFT code, with the learned potential PET-MAD choosing the steps, 3 runs (87 atoms): 586 to 3,178 s each on 16 vCPUs (Intel Xeon).", "rev-vdW-DF2 relaxation of a slab in our DFT code (72 atoms): 34 s on 16 vCPUs (AMD EPYC).", "rev-vdW-DF2 single point on a slab in our DFT code, with a search for lower electronic states, 3 runs (72 to 87 atoms): 21 to 1,127 s each on 16 vCPUs (AMD EPYC, Intel Xeon).", "r²SCAN+rVV10 single point on a slab in our DFT code, with a search for lower electronic states, 2 runs (72 to 87 atoms): 139 to 231 s each on 16 vCPUs (AMD EPYC).", "optB88-vdW single point on a slab in our DFT code, with a search for lower electronic states, 2 runs (72 to 87 atoms): 38 to 113 s each on 16 vCPUs (AMD EPYC, Intel Xeon).", "RPBE single point on a slab in our DFT code, with a search for lower electronic states, 2 runs (72 to 87 atoms): 29 to 54 s each on 16 vCPUs (AMD EPYC).", "searches for saddles and their ends with a learned potential, and not DFT (87 atoms): 29 s on one shared H100.", "rev-vdW-DF2 force constants of an adsorbate by finite differences in our DFT code, 3 runs (87 atoms): 604 to 1,227 s each on 16 vCPUs (AMD EPYC, Intel Xeon)."]}